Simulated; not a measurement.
{"formula": "Na2Ti3O7", "space_group": "P2_1/m", "property": "the electronic and static permittivities, Born charges and optical vibrations at Γ", "method": {"name": "the dielectric response, starting from the crystal as relaxed in HSE06", "program": "our DFT code", "run_in": "HSE06", "as_run": ["Our DFT code calculated the response to a field and the vibrations at Γ by perturbation theory in HSE06, for the relaxed crystal. The force constants come from a coarser k-mesh than usual, and are corrected by the change that r²SCAN shows between the two."], "by_quantity": ["birefringence: HSE06, of the electrons alone, at long wavelengths; in size", "refractive index: HSE06, of the electrons alone, at long wavelengths"], "in_general": "Perturbation theory gives the electronic permittivity and, except in most magnets, the Born charges. Where it can't take the ground state's functional, another stands in. Harmonic vibrations give the ions' part. Against measurements, r²SCAN's electronic permittivity was typically 5% off (HSE06's 2%), at worst 31% high or 66% low, and the top frequency 3%. Across 120 crystals, r²SCAN's static permittivity was typically 4% off below 20, and 21% above. Our DFT code gives the electrons' response and force constants. A repeat uses VASP. Our own scripts take slopes where runs give only forces or Berry phases, impose symmetry and sum rules, find the modes, and apply Gonze and Lee's formulas."}, "notes": ["Our DFT code calculated the response to a field and the vibrations at Γ by perturbation theory in HSE06, for the relaxed crystal. The force constants come from a coarser k-mesh than usual, and are corrected by the change that r²SCAN shows between the two."], "structure": {"cell": {"a": 8.57, "b": 3.776, "c": 9.128, "beta": 101.66}, "sites": [["Na", "2e", -0.001, 0.25, 0.1573], ["Na", "2e", 0.1791, 0.25, 0.5886], ["Ti", "2e", 0.5319, 0.25, 0.28], ["Ti", "2e", 0.6461, 0.25, 0.9841], ["Ti", "2e", 0.7476, 0.25, 0.6752], ["O", "2e", 0.3065, 0.25, 0.3184], ["O", "2e", 0.4162, 0.25, 0.0444], ["O", "2e", 0.515, 0.25, 0.7533], ["O", "2e", 0.6509, 0.25, 0.4607], ["O", "2e", 0.7173, 0.25, 0.1857], ["O", "2e", 0.8224, 0.25, 0.9077], ["O", "2e", 0.9412, 0.25, 0.654]], "relaxed_in": "HSE06", "starting_structure": "a measured one from the Crystallography Open Database"}, "values": {"electronic_permittivity": 3.8, "static_permittivity": 26.7, "refractive_index": 1.95, "birefringence": 0.223, "lowest_optical_vibration_at_Γ_in_cm⁻¹": 64, "highest_vibration_at_Γ_without_the_longitudinal_shift_in_cm⁻¹": 934, "highest_vibration_at_Γ_with_the_longitudinal_shift_in_cm⁻¹": 979}, "notes_on_the_results": {"notes": ["Electronic permittivity ε∞, with the ions held: 3.90 along b, and from 3.32 to 4.18 in the plane of a and c, with a mean of 3.80. Well below the gap and above the vibrations, the mean gives a refractive index of 1.950, and the birefringence is 0.223.", "Born charges in e, as means over directions, with their range over an element's sites: Na +1.19 to +1.21, Ti +4.52 to +4.92, O −2.63 to −1.99.", "Static permittivity, with the ions free and the cell held: 21.2 along b, and from 9.35 to 49.5 in the plane of a and c, with a mean of 26.7. Of the 22.9 that the ions add to the mean, 7.00 comes from the vibration at 64 cm⁻¹ (kinetic energy 87% Na), 3.11 from that at 226 cm⁻¹ (37% O, 35% Ti and 28% Na) and 2.06 from that at 435 cm⁻¹ (88% O and 12% Ti). The polar vibrations' mean frequency, weighted by what each adds and taken over inverse squares, is 106 cm⁻¹.", "Optical vibrations at Γ, without the longitudinal shift, run from 64 to 934 cm⁻¹, and number 69. The lowest one's kinetic energy is 87% Na, and the highest one's 82% O and 18% Ti. With the field that a long polar wave brings, the highest frequency in any direction is 979 cm⁻¹."]}, "run_times": {"this_calculation": ["Our DFT code, HSE06 DFPT Γ-point phonons with their ground state (24 atoms, 18 k-points): 67 min on 16 vCPUs (Intel Xeon).", "Our DFT code, r²SCAN DFPT Γ-point phonons with their ground state, 2 runs (24 atoms): 5.1 min (18 k-points) and 10 min (36 k-points) on 16 vCPUs (AMD EPYC).", "Our DFT code, HSE06 single point (24 atoms, 12 k-points): 35 s on 16 vCPUs (AMD EPYC).", "Our DFT code, HSE06 DFPT permittivity and Born charges with their ground state (24 atoms, 12 k-points): 5.5 min on 16 vCPUs (AMD EPYC).", "Together these used 24 vCPU-hours."]}}